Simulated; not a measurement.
{"formula": "CuAl3P2Se2", "space_group": "P-4m2", "property": "point defect", "of": {"defect": "Mg on Cu's site"}, "method": {"name": "HSE06 supercell at one k-point, with the atoms held where r²SCAN left them after a search in PBEsol, and corrected for its size", "program": "VASP 6.6.1, with our DFT code for the band gap and the permittivities, and pydefect 0.10.1 for the correction"}, "notes": ["Charges from +1 to −1 were calculated, in a supercell of 64 atoms whose images lie 11.0 Å apart. There, at one mean-value k-point, away from Γ, VASP relaxed ten defect structures with PBEsol, and then, with r²SCAN, the best at each charge that the defect held. A relaxation stops, often at its first step in the second functional, once it is predicted to gain under 4 meV more in the first or 8 meV in the second, and that gain is counted. One that runs out of steps may have up to 50 meV left. The size correction (after Kumagai and Oba) uses a static permittivity of 9.1 to 9.2 by axis.", "Only the nearest neighbours are listed, so longer bonds may be left out.", "A shallow level's depth isn't the hybrid's own, since the model takes its mass and permittivity from the study in r²SCAN.", "The remaining notes are on the crystal's structure and ground state.", "r²SCAN puts Cu's and Ag's filled d levels too high, so such a compound's gap is typically 0.6 to 1.1 eV too narrow, and can close."], "caution": "Some of these results are doubtful; see the notes after them.", "structure": {"cell": {"a": 3.891, "c": 11.126}, "sites": [["Cu", "1a", 0, 0, 0], ["Al", "1d", 0, 0, 0.5], ["Al", "2f", 0.5, 0.5, 0.2558], ["P", "2g", 0, 0.5, 0.3773], ["Se", "2g", 0, 0.5, 0.8731]], "relaxed_in": "r²SCAN", "starting_structure": "a calculated one, made by putting other elements into a structure from the Materials Project or the Crystallography Open Database and relaxing it with the learned potential PET-OMat"}, "values": {"host_band_gap_eV": 1.91, "stable_charges": [1, 0], "transition_levels": [{"charges": "+1/0", "above_valence_band_eV": 1.83, "below_conduction_band_eV": 0.08, "kind": "shallow donor"}]}, "ground_state": {"method": "r²SCAN", "program": "our DFT code", "energy_above_hull_meV_per_atom": 6, "magnetic_order": "none"}, "notes_on_the_results": {"notes": ["VASP then ran HSE06 on two of the defect's structures and on the perfect cell, with the atoms held. Those are the states that were stable in r²SCAN or might become so, and the hybrid hasn't tested any other charge. The valence-band top is the perfect cell's highest level, moved by r²SCAN's step from its k-point to the true top, and the gap of 1.9 eV is HSE06's by our DFT code.", "As the Fermi level rises through the gap, the defect's charge goes from +1 to 0. (+1/0) is shallow: no deeper state of its electron was found, and a hydrogen-like model with a calculated band mass of 0.49 free-electron masses binds it by roughly 0.078 eV. No negative state was found to be stable in the gap.", "Counting from the valence-band top, the study from r²SCAN's energies, in the same gap, has (+1/0) shallow, about 0.078 eV from the conduction-band bottom by a hydrogen-like model.", "At a charge of +1, it has 4 Se at 2.51 Å, where Cu had 4 Se at 2.40 Å.", "In HSE06 some of the charge is in a band at a charge of 0, so that state is left out.", "At a charge of −1 the extra electrons spread widely from each of the search's usual starting structures that settled in PBEsol, whose conduction band lies too low. So four distorted starting structures were relaxed again at a k-point where that band lies 0.43 eV higher. None gave a settled structure with those electrons localised in the gap. A DX centre isn't ruled out.", "These further numbers aren't settled. A state at a charge of 0 isn't counted, since some of the charge is in a band. If it is counted, then by HSE06's own states, at +1 and 0, (+1/0) lies 0.00 eV inside the conduction band. The energy of so spread an electron depends on the cell. At its one k-point, the perfect crystal's lowest empty level lies 0.35 eV above the conduction-band bottom, and the electron gains up to 0.10 eV by exchange with itself."], "on_the_method": {"known_error": "Twenty donors' levels were 0.13 eV from measured ones on average, but the eight deeper than 0.1 eV were 0.3 off and the worst 1.2."}}, "run_times": {"this_property": ["Our DFT code, r²SCAN single point (8 atoms, 50 k-points): 7 s on 4 vCPUs (AMD EPYC).", "Our DFT code, HSE06 single point with band energies (8 atoms, 147 k-points, bands at 3 k-points): 71 s on 16 vCPUs (AMD EPYC).", "Our DFT code, r²SCAN single point with band energies (8 atoms, 128 k-points, bands at 4 k-points): 8 s on 4 vCPUs (AMD EPYC).", "Our DFT code, r²SCAN DFPT Γ-point phonons, permittivity and Born charges with their ground state (8 atoms, 128 k-points, further k-points of its own for the field's response): 35 s on 16 vCPUs (AMD EPYC).", "pydefect, finite-size charge corrections, 10 runs: 2 to 3 s each on 4 vCPUs, summing to 23 s.", "Its runs, timed or not, include those on the perfect crystal, and the semilocal search for the defect's structures."]}}